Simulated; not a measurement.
{"formula": "Hf2AgC", "space_group": "Cmcm", "property": "Bader charges", "method": {"name": "r²SCAN, with Bader's analysis of the density", "program": "our DFT code", "known_error": "In our tests on over 100 crystals, our DFT code's and VASP's mean charges of an element differed by 0.01 e in the median, and by about 0.3 e at most, in perchlorates, where our DFT code's match a calculation with all the electrons."}, "notes": ["A Bader charge is not an oxidation state: in a salt it's usually smaller, and in an alloy it also counts how the atoms share the space.", "Our own script averages the atoms' charges, and gives any maximum of the density on a bond between two like atoms of a non-metal or metalloid to those atoms.", "Electrons between the atoms, as in an electride, count as an atom's unless the density has a maximum there.", "The values leave out spin–orbit coupling."], "structure": {"cell": {"a": 3.228, "b": 17.372, "c": 4.624}, "sites": [["Hf", "4c", 0, 0.1079, 0.25], ["Hf", "4c", 0, 0.2894, 0.25], ["Ag", "4c", 0, 0.4569, 0.25], ["C", "4c", 0, 0.6973, 0.25]], "relaxed_in": "r²SCAN", "starting_structure": "a calculated one from the Alexandria database"}, "values": {"mean_charges_e": {"Hf": 1.64, "Ag": -1.01, "C": -2.26}, "mean_basin_volumes_Å3": {"Hf": 14.2, "Ag": 22.5, "C": 13.9}}, "ground_state": {"method": "r²SCAN", "program": "our DFT code", "energy_above_hull_meV_per_atom": 30, "magnetic_order": "none"}, "run_times": {"this_property": ["Our DFT code, r²SCAN single point with Bader charges (8 atoms, 630 k-points): 35 s on 4 vCPUs (AMD EPYC)."]}}